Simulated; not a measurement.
{"formula": "Gd4GeI6", "space_group": "C2/c", "property": "a calculation that gave no result", "of": {"calculation": "the spins' linear response", "settings": {"transition": "Néel", "functional": "r2SCAN"}}, "method": {"name": "the spins' linear response, for the crystal as relaxed in r²SCAN+rVV10", "program": "dft"}, "notes": ["The remaining notes are on the crystal's structure and ground state.", "A non-collinear magnetic order, of which none was calculated, may be lower.", "Without a U, r²SCAN+rVV10 can turn an insulating oxide or halide with moments into a metal."], "caution": "The crystal's structure or ground state is in some doubt; see the notes after the results.", "structure": {"cell": {"a": 19.284, "b": 12.093, "c": 13.594, "beta": 97.62}, "sites": [["Gd", "8f", 0.0318, 0.112, 0.0909], ["Gd", "8f", 0.0362, 0.3546, 0.6047], ["Gd", "8f", 0.0959, 0.1228, 0.8147], ["Gd", "8f", 0.1684, 0.1248, 0.5466], ["Ge", "8f", 0.0353, 0.1231, 0.6088], ["I", "8f", 0.0378, 0.3776, 0.1091], ["I", "8f", 0.1094, 0.3825, 0.8222], ["I", "8f", 0.1106, 0.1395, 0.316], ["I", "8f", 0.1819, 0.1309, 0.0327], ["I", "8f", 0.182, 0.3807, 0.5348], ["I", "8f", 0.2472, 0.1222, 0.7532]], "relaxed_in": "r²SCAN+rVV10", "starting_structure": "a measured one from the Crystallography Open Database"}, "ground_state": {"method": "r²SCAN+rVV10", "program": "dft", "energy_above_hull_meV_per_atom": 0, "magnetic_order": "antiferromagnetic"}, "notes_on_the_results": {"notes": ["The calculation in r²SCAN gave no ordering temperature. Its cell's response is too large for what a run is given here, even on a coarser k-mesh, so there are no values.", "The remaining notes are on the crystal's structure and ground state.", "In its magnetic order, a distortion shifts atoms by up to 0.04 Å, which is averaged out in the structure that is given.", "The ground state leaves out spin–orbit coupling, which would change its few states at the Fermi level.", "r²SCAN+rVV10 can choose the wrong magnetic order in a metal."]}, "run_times": {"this_calculation": ["r²SCAN single point (44 atoms, 16 k-points, spin-polarised, light settings): 2.2 min on 16 vCPUs (Intel Xeon).", "r²SCAN single point with exchange couplings, out of memory, 3 runs (44 atoms, spin-polarised): from 15 s (9 k-points) to 49 s (18 k-points) on 16 vCPUs (Intel Xeon), summing to 96 s.", "Together these used 62 vCPU-minutes."]}}